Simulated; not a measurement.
{"formula": "Zr3TiRh4", "space_group": "P4/mmm", "property": "orbital make-up of the electronic states", "method": {"name": "r²SCAN, with Löwdin's projections of the states", "program": "our DFT code", "known_error": "In our tests on 61 crystals, our DFT code and VASP agreed within 0.05 eV on a centre and 1 point on a share nine times in ten, but another choice of orbitals often changes a share by 10 to 60% of itself, and typically moves a centre by 0.1 eV, or by 0.3 for an early metal's d and 0.7 for a metal's p."}, "notes": ["Our DFT code projects the states on free atoms' orbitals, made orthogonal by Löwdin's method, and our own script averages over energy, so counts and shares are approximate.", "A shell's centre is the mean energy of the middle 80% of its filled states, over all its element's atoms, and its marks are the means around their 10% and 90% points. Its count includes its share of the bonds, so a formally empty shell has one too.", "Energies are from the Fermi level, and states are counted down to −12 eV, or −17 for Zr 4d and Ti 3d. A shell may have gaps between its marks, so its centre is a mean and needn't be a level. Weight in a distant band can pull a mark far out, and the centre too.", "Densities of states are of both spins, and are converged to about 5%, except beside narrow peaks and in dips. Those at the Fermi level are averaged over about 0.1 eV, so beside a steep edge they take in its tail.", "The rest of the states lies in shells that aren't named, such as most elements' outer s, or in no orbital, as between the atoms. Most metals' empty p shells aren't projected on, so their neighbours' counts and shares take in part of that weight."], "structure": {"cell": {"a": 3.098, "c": 14.041}, "sites": [["Zr", "1a", 0, 0, 0], ["Zr", "2g", 0, 0, 0.2568], ["Ti", "1b", 0, 0, 0.5], ["Rh", "2h", 0.5, 0.5, 0.1239], ["Rh", "2h", 0.5, 0.5, 0.3938]], "relaxed_in": "r²SCAN", "starting_structure": "a calculated one from the Alexandria database"}, "values": {"filled_shells": {"Zr 4d": {"electrons_per_atom": 2.9, "centre_eV": -2.73, "lower_mark_eV": -4.7, "upper_mark_eV": -0.3}, "Ti 3d": {"electrons_per_atom": 2.7, "centre_eV": -2.84, "lower_mark_eV": -4.7, "upper_mark_eV": -0.4}, "Rh 4d": {"electrons_per_atom": 8.3, "centre_eV": -3.24, "lower_mark_eV": -4.6, "upper_mark_eV": -1.7}}, "states_at_the_fermi_level_per_eV_per_atom": 1.2, "mean_states_per_eV_per_atom_in_ranges_from_the_fermi_level": {"−1.5 to 0 eV": 0.55, "−0.3 to 0 eV": 0.85, "0 to 0.3 eV": 1.05, "0 to 1.5 eV": 1.2}, "shares_at_the_fermi_level_percent": {"Zr 4d": 50, "Rh 4d": 28, "Ti 3d": 12, "the rest": 10}, "states_at_the_fermi_level_per_eV_per_atom_of_its_element": {"Zr 4d": 1.59, "Ti 3d": 1.18, "Rh 4d": 0.66}}, "ground_state": {"method": "r²SCAN", "program": "our DFT code", "energy_above_hull_meV_per_atom": 96, "magnetic_order": "none"}, "notes_on_the_results": {"notes": ["Within 1.5 eV of the Fermi level the density of states, per eV and atom and averaged over about 0.1 eV, is highest (1.50) at +1.10 eV. Within 1.5 eV of the Fermi level it is lowest (0.42) at −1.30 eV."]}, "run_times": {"this_property": ["Our DFT code, r²SCAN single point with density of states (8 atoms, 363 k-points, 2,205-point k-mesh for the density of states): 12 s on 16 vCPUs (AMD EPYC)."]}}